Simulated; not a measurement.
{"molecule": "MeCpH", "what": "The cross section and rate for the ionisation of 1-methylcyclopentadiene by electrons, with its polarisability, in the gas", "formula": "C6H8", "smiles": "CC1=CC=CC1", "about": "Each species is calculated as one molecule in vacuum, in its lowest form found. Molecules are chosen to fill series, and some have never been made.", "method": {"structure": "The lowest form found of the neutral, a singlet, from starts that the learned potential OrbMol-v2 proposed. It was relaxed in ωB97X-D3(BJ), in PySCF.", "cross_section": "The binary-encounter-Bethe (BEB) model of Kim and Rudd (Phys. Rev. A 50, 3954), a formula with no fitted constant, on the binding and kinetic energies of Hartree–Fock orbitals from PySCF 2.15.1. Those are in def2-TZVP. The level with the largest share (100%) of the orbital that ωB97X-D3(BJ)'s ion lacks is moved to ωB97M-V's vertical ionisation energy, as is any that lies above that, and the others keep Hartree–Fock's energies, which are often too deep. The rates depend strongly on those levels, so they're rougher than the peak. It's the total over all the ions that a collision gives, but leaves out excitation followed by autoionisation. Orbitals of like energies are listed together.", "on_G₀W₀'s_levels": "The same sum, on ωB97X-D3(BJ)'s orbitals in that basis, with their binding energies from PySCF's G₀W₀ (density-fitted, by analytic continuation), and with no level moved. Each estimates a band of the photoelectron spectrum, without spin–orbit coupling, though beyond about 20 eV a real band often breaks up into satellites. Levels that DFT puts deeper than 40 eV only keep DFT's energies, and are marked so. A level's make-up is Löwdin's, in the free atoms' orbitals.", "dipole_and_polarisability": "ωB97M-V without its VV10 term, in PySCF, with all electrons in x2c-TZVPPall and diffuse functions. The polarisability is the electronic part alone, from the dipole in small static fields."}, "checks_against_measurements": ["On 13 measured peak cross sections of main-group molecules (etchants, CO2 and halides of Si, Ga, Ge and Sn), BEB on Hartree–Fock's levels is off by a mean of 1.54 Å² (20.6%), and it misses the limits that were set beforehand (20% in values, 50% in their differences, and 85% of those with the right sign). Its mean signed error is -9.8%, and its largest is 3.71 Å². Its differences between related molecules are 38% off, and 10 of the 11 that are clearly not zero have the right sign. On those 13, BEB on G₀W₀'s levels is off by 22.7%, and misses the limits too. On 7 more (alcohols, oxides of nitrogen and C2H2), which are too few to judge, the two are off by 12.5% and 20.6%, or 16.1% and 19.5% with a rough value for SiMe4.", "The rates, and the cross sections away from the peak, aren't checked.", "On 240 measured photoelectron bands up to 20 eV, of 50 small closed-shell molecules with no metal (matched in order), G₀W₀ is off by a mean of 0.24 eV (1.6%) and at most 1.0 eV, which passes the limit of 3% that was set beforehand. On 58 measured first bands of closed shells, many with heavy atoms, G₀W₀ is off by a mean of 0.15 eV (1.3%) and at most 0.5 eV, which passes the limit of 3% that was set beforehand. Radicals' aren't checked.", "On 16 measured polarisabilities (of hydrides, halides, three metallocenes and OsO4), ωB97M-V is off by a mean of 0.31 Å³ (3.6%), which passes the limit of 6% that was set beforehand, as do its trends. Its mean signed error is -2.2%, and its largest is 0.93 Å³. Its differences between related molecules are 11% off, and 23 of the 23 that are clearly not zero have the right sign."], "vertical_ionisation_energy_eV": {"ωB97M-V": 8.07, "PBE0-D3(BJ)": 7.99, "r²SCAN-D4": 7.91, "B2GP-PLYP-D3(BJ)": 8.14, "CCSD(T)": 8.35}, "Hartree–Fock_orbitals_[binding_eV,kinetic_eV,electrons]": [[8.1, 30.1, 2, "moved to the ionisation energy"], [11.1, 26.6, 2], [13.0, 35.9, 2], [13.5, 36.0, 2], [13.9, 37.7, 2], [14.8, 35.9, 2], [14.9, 26.3, 2], [15.6, 28.3, 2], [16.3, 23.6, 2], [18.0, 30.1, 2], [19.4, 33.0, 2], [20.2, 35.4, 2], [24.5, 40.1, 2], [25.8, 38.7, 2], [27.5, 38.7, 2], [31.2, 38.1, 2], [305.4, 435.9, 12]], "BEB_cross_section_Å²": {"10 eV": 0.451, "12 eV": 0.996, "15 eV": 2.15, "20 eV": 5.0, "30 eV": 9.41, "50 eV": 13.1, "70 eV": 13.9, "100 eV": 13.5, "200 eV": 10.7, "500 eV": 6.23, "1000 eV": 3.77}, "its_peak": {"eV": 74, "Å²": 13.9}, "BEB_rate_coefficient_for_Maxwellian_electrons_m³_per_s": {"kT = 2 eV": {"value": 5.5e-16, "with_the_methods'_highest_and_lowest_ionisation_energies": [4.8e-16, 6.1e-16]}, "kT = 3 eV": {"value": 3.5e-15, "with_the_methods'_highest_and_lowest_ionisation_energies": [3.2e-15, 3.7e-15]}, "kT = 5 eV": {"value": 2e-14, "with_the_methods'_highest_and_lowest_ionisation_energies": [1.9e-14, 2e-14]}, "kT = 10 eV": {"value": 9.7e-14, "with_the_methods'_highest_and_lowest_ionisation_energies": [9.5e-14, 9.8e-14]}}, "on_G₀W₀'s_levels": {"G₀W₀_levels_[binding_eV,kinetic_eV,electrons,make-up]": [[8.3, 32.2, 2, "95% C 2p"], [10.8, 28.1, 2, "85% C 2p"], [12.1, 36.5, 2, "76% C 2p, 22% H 1s"], [12.5, 37.1, 2, "76% C 2p, 21% H 1s"], [12.8, 38.6, 2, "84% C 2p"], [13.6, 37.1, 2, "75% C 2p, 23% H 1s"], [14.1, 26.8, 2, "62% C 2p, 35% H 1s"], [14.6, 28.7, 2, "61% C 2p, 33% H 1s"], [15.2, 24.1, 2, "71% C 2p, 23% H 1s"], [16.4, 31.5, 2, "64% C 2p, 22% H 1s"], [17.5, 33.0, 2, "53% C 2p, 25% H 1s"], [18.1, 36.0, 2, "49% C 2p, 24% C 2s"], [21.5, 41.2, 2, "47% C 2s, 29% C 2p"], [22.4, 39.5, 2, "52% C 2s, 28% C 2p"], [23.8, 39.1, 2, "57% C 2s, 23% C 2p"], [26.5, 38.6, 2, "69% C 2s, 20% C 2p"], [279.4, 435.4, 12, "99% C 1s", "DFT's"]], "BEB_cross_section_Å²": {"10 eV": 0.368, "12 eV": 0.921, "15 eV": 2.48, "20 eV": 5.85, "30 eV": 10.8, "50 eV": 14.7, "70 eV": 15.5, "100 eV": 14.9, "200 eV": 11.7, "500 eV": 6.8, "1000 eV": 4.1}, "its_peak": {"eV": 72, "Å²": 15.5}, "BEB_rate_coefficient_for_Maxwellian_electrons_m³_per_s": {"kT = 2 eV": 5.4e-16, "kT = 3 eV": 3.7e-15, "kT = 5 eV": 2.2e-14, "kT = 10 eV": 1.1e-13}, "agreement": "Its first level, at 8.26 eV, is 2% above ωB97M-V's vertical ionisation energy. Its peak is 11% above that on Hartree–Fock's levels, and its rate at kT = 3 eV is 7% above theirs."}, "in_ωB97M-V": {"dipole_moment_D": 0.72, "mean_polarisability_Å³": 10.6}, "atoms_in_ωB97X-D3(BJ)_Å": "C 0.000 0.000 0.000; C 1.486 0.044 0.184; C 2.299 1.123 0.174; C 3.692 0.695 0.396; C 3.728 -0.644 0.540; C 2.329 -1.187 0.421; H -0.411 1.008 -0.159; H -0.277 -0.623 -0.868; H -0.499 -0.438 0.882; H 1.981 2.158 0.024; H 4.550 1.371 0.437; H 4.613 -1.260 0.715; H 2.232 -1.909 -0.411; H 2.013 -1.723 1.335", "run_times": ["ωB97X-D3(BJ) relaxations of a neutral species, with its vibrations, and its single points in four functionals and with spin–orbit coupling, and its ions at that structure, its Hartree–Fock orbitals and its dipole in small fields, in PySCF (14 atoms): 481 s on 4 vCPUs (AMD EPYC).", "ωB97X-D3(BJ) single points of a neutral and its cation, with the neutral's Hartree–Fock orbitals and G0W0 levels, in PySCF (14 atoms): 49 s on 4 vCPUs (AMD EPYC)."]}